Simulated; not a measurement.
{"formula": "RhAsP", "space_group": "P2_1/c", "property": "Bader charges", "method": {"name": "r²SCAN, with Bader's analysis of the density", "program": "our DFT code", "known_error": "In our tests on over 100 crystals, our DFT code's and VASP's mean charges of an element differed by 0.01 e in the median, and by about 0.3 e at most, in perchlorates, where our DFT code's match a calculation with all the electrons."}, "notes": ["A Bader charge is not an oxidation state: in a salt it's usually smaller, and in an alloy it also counts how the atoms share the space.", "Our own script averages the atoms' charges, and gives any maximum of the density on a bond between two like atoms of a non-metal or metalloid to those atoms."], "caution": "The crystal's structure or ground state is in some doubt; see the notes after the results.", "structure": {"cell": {"a": 5.92, "b": 5.962, "c": 6.033, "beta": 113.78}, "sites": [["Rh", "4e", 0.2382, 0.0067, 0.2139], ["As", "4e", 0.1673, 0.6243, 0.3114], ["P", "4e", 0.3435, 0.1254, 0.6265]], "relaxed_in": "r²SCAN", "starting_structure": "a guess, made by putting other elements into another crystal's structure, and relaxing or resizing it with learned potentials"}, "values": {"mean_charges_e": {"Rh": -0.06, "As": 0.15, "P": -0.09}, "mean_basin_volumes_Å3": {"Rh": 15.4, "As": 17.0, "P": 16.3}}, "ground_state": {"method": "r²SCAN", "program": "our DFT code", "energy_above_hull_meV_per_atom": 43, "magnetic_order": "none"}, "notes_on_the_results": {"notes": ["The remaining notes are on the crystal's structure and ground state.", "Another structure of this formula, one from Alexandria in space group P2_1, lies 31 meV per atom below the crystal.", "In r²SCAN, a gap as narrow as this crystal's is often half the real one, or less."]}, "run_times": {"this_property": ["Our DFT code, r²SCAN single point with Bader charges (12 atoms, 192 k-points): 33 s on 4 vCPUs (AMD EPYC)."]}}